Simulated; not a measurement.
{"formula": "Ti2FeIr2CuAl2", "space_group": "P-4m2", "property": "Mössbauer parameters", "of": {"nucleus": "193Ir"}, "method": {"name": "r²SCAN", "program": "dft", "known_error": "These runs use the DFT code's usual PAW data, as the ground state did."}, "notes": ["The hyperfine field rests on the calculated magnetic order, leaves out its orbital and dipolar parts, which can be as large, and isn't given as a value. It has hardly been tested at this nucleus, and may be several times off.", "Spin–orbit coupling is left out, which can move the gradients at and beside Ir. In our tests it moved some heavy elements' by next to nothing, and Bi's in Bi₂Se₃ by over half.", "The gradients are those of the magnetic state, whose order, uneven filling of the orbitals or slight distortion can give a site a gradient or an asymmetry that the structure's symmetry forbids.", "The remaining notes are on the crystal's structure and ground state.", "r²SCAN puts the magnetic metals Cr, Fe and Co too low in energy beside many of their compounds, so one that has been made can seem unstable, most of all where that element is among its competing phases.", "r²SCAN can give a metal moments that are too large, or that the real one lacks, and can choose the wrong order."], "caution": "Some of these results are doubtful; see the notes after them.", "values": {"sites": {"Ir1": {"isomer_shift_mm_per_s": 1.47, "quadrupole_splitting_mm_per_s": 1.01, "Vzz_1e21_V_per_m2": 6.54, "asymmetry": 0, "Vzz_axis": "along c", "contact_hyperfine_field_T": null}, "Ir2": {"isomer_shift_mm_per_s": 1.22, "quadrupole_splitting_mm_per_s": -1.24, "Vzz_1e21_V_per_m2": -8.06, "asymmetry": 0, "Vzz_axis": "along c", "contact_hyperfine_field_T": null}}, "mean_isomer_shift_mm_per_s": 1.35}, "structure": {"cell": {"a": 4.251, "c": 6.061}, "sites": [["Ti", "2g", 0, 0.5, 0.2428], ["Fe", "1a", 0, 0, 0], ["Ir", "1b", 0.5, 0.5, 0], ["Ir", "1d", 0, 0, 0.5], ["Cu", "1c", 0.5, 0.5, 0.5], ["Al", "2g", 0, 0.5, 0.7508]], "relaxed_in": "r²SCAN", "starting_structure": "a calculated one from the Open Quantum Materials Database"}, "ground_state": {"method": "r²SCAN", "program": "dft", "energy_above_hull_meV_per_atom": 2, "magnetic_order": "antiferromagnetic"}, "notes_on_the_results": {"notes": ["The parameters are for atoms at rest. Velocities are for the γ ray of 73 keV. The splitting has the sign of eQVzz, for the ground level's tabulated quadrupole moment Q of +751 mb (Stone, IAEA, INDC(NDS)-0833, 2021). A site's number counts its element's sites in the structure's order.", "At Ir1 the calculation gives a contact hyperfine field of zero.", "At Ir2, a coarser mesh of k-points changes the quadrupole splitting by 0.08 mm/s.", "At Ir2 the calculation gives a contact hyperfine field of size 6.6 T.", "By Löwdin's projections in the DFT code, Ir1's d orbitals hold 8.07 electrons, and dxy + dx²−y² − (dxz + dyz)/2 − dz² is −0.05, with z along the axis of Vzz; Ir2's d orbitals hold 8.14 electrons, and dxy + dx²−y² − (dxz + dyz)/2 − dz² is +0.04, with z along the axis of Vzz. These counts move charge from anions to cations, so they compare only between sites with like neighbours, and to about 0.03 electron. A positive imbalance makes Vzz more positive, but uneven p orbitals, which aren't counted, often outweigh it.", "The isomer shift is against Ir metal, from the density at the nucleus by a straight line that is fitted to the measured shifts of 7 sites. So few sites make the known error itself unsure, and five of them are complex ions, which we calculated in salts of our own choice."]}, "run_times": {"this_property": ["r²SCAN single point with electric field gradients (16 atoms, 864 k-points, spin-polarised): 2.1 min on 16 vCPUs (Intel Xeon).", "r²SCAN single point with electric field gradients on a coarser k-mesh as a check (16 atoms, 392 k-points, spin-polarised): 5.9 min on 4 vCPUs (Intel Xeon).", "r²SCAN single point (16 atoms, 392 k-points, spin-polarised): 96 s on 16 vCPUs (AMD EPYC).", "Together these used 83 vCPU-minutes."]}}